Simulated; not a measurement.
{"formula": "EuGeS3", "space_group": "P-1", "property": "magnetic ordering temperature, exchange couplings and magnons", "method": {"name": "r²SCAN+U (U = 5.4 eV on Eu) linear response, with a classical Monte Carlo", "program": "The DFT code and UppASD 6.0.2", "known_error": "It gave 0.5 to 2.9 times the measured one, and came within a quarter for none."}, "notes": ["These values belong to the calculated collinear order, which may well not be the real one, and another order would have others.", "The spins are turned slightly, with all the electrons free to relax, and the energy is mapped on E = −Σ J e·e over pairs of unit vectors, so a positive J favours parallel spins.", "The model leaves out anisotropy, which can hold a collinear order against a small gain.", "The Curie–Weiss temperature is much rougher than an ordering temperature, and can have the wrong sign where couplings compete.", "A coupling's neighbours are the number of such pairs that an atom of its first site has, on average.", "With the same couplings, quantum spins S would have mean-field and Curie–Weiss temperatures (S + 1)/S times as large as these classical ones.", "The model leaves out the spins' dipolar energy, which matters where they order at a few kelvin.", "With a U the couplings and magnons may still be too strong. Classical spins order too low, which can hide that in the temperature.", "An element's sites are numbered as they come in the structure.", "The remaining notes are on the crystal's structure and ground state.", "r²SCAN can make the volume of a compound of divalent Eu 5% too small.", "r²SCAN puts europium's filled 4f states too high, so the real gap may be much wider than r²SCAN's.", "r²SCAN+rVV10 can choose the wrong magnetic order, or give one to a crystal that really has none."], "caution": "Some of these results are doubtful; see the notes after them.", "values": {"curie_temperature_K": null, "mean_field_temperature_K": null, "curie_weiss_temperature_K": 2.2, "model_keeps_the_order": false, "magnon_bandwidth_meV": null, "mean_spins_with_what_they_induce_μB": {"Eu1": 7.0, "Eu2": 7.0, "Eu3": 7.0}, "chief_couplings": [{"pair": "Eu1–Eu3", "distance_Å": 4.41, "neighbours": 1, "J_meV": 0.3}, {"pair": "Eu1–Eu3", "distance_Å": 5.15, "neighbours": 1, "J_meV": 0.11}, {"pair": "Eu1–Eu3", "distance_Å": 5.82, "neighbours": 1, "J_meV": -0.34}, {"pair": "Eu1–Eu2", "distance_Å": 4.49, "neighbours": 1, "J_meV": 0.09}, {"pair": "Eu2–Eu3", "distance_Å": 4.75, "neighbours": 1, "J_meV": 0.15}, {"pair": "Eu2–Eu3", "distance_Å": 4.77, "neighbours": 1, "J_meV": 0.15}, {"pair": "Eu2–Eu2", "distance_Å": 4.99, "neighbours": 1, "J_meV": 0.12}]}, "structure": {"cell": {"a": 8.329, "b": 8.383, "c": 11.667, "alpha": 69.24, "beta": 80.62, "gamma": 75.88}, "sites": [["Eu", "2i", 0.0727, 0.454, 0.3115], ["Eu", "2i", 0.2537, 0.2396, 0.0007], ["Eu", "2i", 0.3944, 0.7654, 0.3648], ["Ge", "2i", 0.0574, 0.0186, 0.6839], ["Ge", "2i", 0.2707, 0.7801, 0.9699], ["Ge", "2i", 0.411, 0.6602, 0.6954], ["S", "2i", 0.0467, 0.7162, 0.4275], ["S", "2i", 0.108, 0.5941, 0.039], ["S", "2i", 0.141, 0.0438, 0.8523], ["S", "2i", 0.1441, 0.1259, 0.2683], ["S", "2i", 0.2749, 0.451, 0.7356], ["S", "2i", 0.2925, 0.9268, 0.5782], ["S", "2i", 0.3752, 0.3905, 0.4315], ["S", "2i", 0.3814, 0.8452, 0.1003], ["S", "2i", 0.4996, 0.6835, 0.86]], "relaxed_in": "r²SCAN+rVV10", "starting_structure": "a calculated one from the Materials Project"}, "ground_state": {"method": "r²SCAN+rVV10", "program": "dft", "energy_above_hull_meV_per_atom": 6, "magnetic_order": "ferromagnetic", "kind_of_order_is_decided_in_this_method": false}, "notes_on_the_results": {"notes": ["Europium's couplings are weak, so they can be sensitive to the PAW data, to the U, and to the orbitals on which that acts, which here are orthogonalised pseudo-atomic ones.", "In this calculation it is an insulator.", "All of one atom's couplings add up to: Eu1 +0.29, Eu2 +0.77, Eu3 +0.64 meV. The model fades them out between 7 and 14 Å, and each sum is of the faded ones, though the chief couplings are given whole. Couplings that aren't listed change these sums markedly.", "Cooled in UppASD, the model ends in a spiral with a period of about 31 Å, 0.11 meV per spin below this order. That gain is 29.0% of the cooled state's energy. In that state the Eu1–Eu3 pairs at 5.15 Å that are parallel in this order have a mean cosine of +0.24, and the Eu1–Eu3 pairs at 5.82 Å that are parallel in this order have a mean cosine of −0.85.", "In a classical Monte Carlo (UppASD) the cooled state orders at 1.6 K, against 3.2 K in mean field. Since that state isn't the collinear order that was calculated, neither of its temperatures is given as a value. Couplings from small turns may not hold so far from the calculated order, so they suggest only that turning some spins would lower it.", "The response is on a k-mesh of 36 points, with a smearing of 0.05 eV.", "The remaining notes are on the crystal's structure and ground state.", "The magnetic order is undecided, since the lowest states are too close to rank with confidence.", "The gap depends on the order: in r²SCAN+rVV10 and on the same k-points, another state, with opposed spins and no net moment, has a gap that is 0.05 eV wider."]}, "run_times": {"this_property": ["r²SCAN+U single point (30 atoms, 24 k-points, spin-polarised, light settings): 24 s on 16 vCPUs (AMD EPYC).", "r²SCAN+U single point with exchange couplings (30 atoms, 36 k-points, spin-polarised): 7.9 min on 16 vCPUs (Intel Xeon).", "UppASD, classical Heisenberg Monte Carlo temperature scan with the model's ground state (6 spins and 278 couplings per cell, supercells of some thousands of spins): 2.8 min on 2 vCPUs (AMD EPYC).", "Together these used 2.3 vCPU-hours."]}}